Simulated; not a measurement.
{"film": "amorphous In–W oxide (In:W = 14:1)", "defect": "one added H", "series": "Added H atoms in amorphous In–W oxide (In:W = 14:1), from site to site", "method": "Plane-wave PAW DFT in our DFT code, at the one k-point (¼, ¼, ¼) and at the film's own fixed lattice. r²SCAN found the structures, with the middle of a smooth cutoff at 330 eV in the searches and then at 540 eV. HSE06, DD-PBE0 and HISS are single points at those structures, at 510 eV. DD-PBE0 has 1/ε∞ = 0.24 of exact exchange, by the film's calculated ε∞, and HISS is a double range-separated hybrid. An even number of electrons was relaxed without spin, and then tested for a lower magnetic state in r²SCAN, but in the hybrids' single points only at saddles with a narrow gap, and where W has about a fifth or more of r²SCAN's highest filled level. \"HSE06, relaxed\" is no single point, but has each structure converged again in HSE06. At each charge DFT relaxed starting structures about the site, and for a full shell that stayed there a learned potential proposed more. The lowest form at the site was taken, which needn't be the lowest in the cell. Where hops were searched, it then settled, step by step, into any lower minimum that it reaches with its electrons kept, either over less than 0.2 eV or, if that minimum is no hop away, by a way no higher than its lowest hop. Values are for the settled form unless they say otherwise. No search was made for single electrons on one or two W ions, which r²SCAN may not hold. H was searched throughout one sphere, of radius 3.5 Å about an O, so its forms lie at different places. At +1 it's a hydroxyl. At −1 it was searched as H⁻ on metal, and separately as a hydroxyl beside two electrons that metals trap within 4.2 Å of the H, and a level takes the lower of those in each method unless it says otherwise. That second search mostly began by drawing two metals together as the O between them made way, or by making room for a lone pair on any Sn, Sb or Ge. It had no learned potential, hops or settling, so how fast its form arises is unknown, and charge 0 wasn't started from it. A formation energy has the Fermi level at the conduction edge, counts O from ½O₂ and H from ½H₂ at rest, and has Kumagai and Oba's correction for a charge's images. A level (q/q′) is the Fermi level at which those charges tie. Levels are counted from the same method's conduction edge in the perfect cell, with its atoms at rest, so a negative one is in the gap and a positive one in the band. That edge is at Γ, from a 2×2×2 mesh. Electrons that spread over more than a quarter of the atoms are the band's, and give no value. Atoms' shares and charges, lengths and harmonic wavenumbers are r²SCAN's. A free energy adds the ideal gas and three modes for each atom that comes or goes, and no other change in the film's vibrations or edges. To see whether the glass itself had relaxed, each full shell's form was undone, with any missing O put back in the best of up to 25 holes. A form one hop away wasn't, and may include such a gain. It's the end of one of the lowest few hops, and others may end lower. A metal counts as bonded to O and to H within 2.65 and 2.45 Å for In and 2.55 and 2.25 Å for W. A bond to O is broken or made if it passes that by 0.15 Å on both sides. Coordinates are in Å from the O, the vacant site, the H or the middle of two H.", "film's_making": "The film is modelled by 6 cubic and periodic cells of 156 atoms, with no surface and no hydrogen of their own. They're fully oxidised (In at +3, W at +6), so no cation dopes them, and they have no carriers. A learned potential cooled each from a melt, at 30 K/ps from 1,900 to 700 K, at no pressure. Its cations began mixed at random, and cells so small can't show whether they would separate. 1 more of this film's cells was dropped for beginning to crystallise. r²SCAN relaxed the cells to zero pressure, though a cube keeps a shear stress, mostly of 1 to 2 GPa, and aged them: it put a vacancy (neutral, and +2) or a proton at each O, or a hydride beside each metal atom, relaxed, undid that and relaxed again, and kept forms that were over 0.04 eV lower with no O–O or metal–metal bond. A wider search can still find lower ones. A sputtered or ALD film isn't made so, and its structure may differ.", "known_errors": "A random sample of defects was repeated, across some tens of amorphous oxides of In or Sn with various other cations. At the same structures, 34 r²SCAN levels differed in VASP by 0.03 eV, and 70 formation energies by 0.05 (root mean squares; 2 and 4% of the gap). From each method's conduction edge, 136 levels lay on average 0.53 eV higher in r²SCAN than in the RPA with G₀W₀'s edge, and 0.38 higher in HSE06 (20 and 14% of G₀W₀'s gap). DD-PBE0's and HISS's differed from the RPA's by 2 and 4% of it (root mean squares), though their gaps are 19 and 23% wider. None of those was a one-electron level, or that of a hydroxyl's own search. At 16 sites in ten oxides with other cations than In, Ga and Zn, about 50% more starts were added to r²SCAN's search for a hydroxyl at −1. Fourteen kept their energy within 0.05 eV. One came out 0.09 eV higher, and one 0.74 lower, which lowers its level by about a third of r²SCAN's gap. The following tests are of the same methods in amorphous In–Ga–Zn oxides. At 34 sites r²SCAN's search was repeated with twice the effort and another seed. Of their 60 forms, 49 kept their energy within 0.05 eV. Seven came out lower, by up to 0.4 eV (about 30% of r²SCAN's gap), and four higher, by up to 0.75. Forms in five compositions were relaxed again in cells eight times as large, in r²SCAN at the lower cutoff and with no new search. Some bare vacancies then gave their electrons to the band, and fell by 0.4 to 1.5 eV (30% of r²SCAN's gap or more), so the small cell can hold forms that a film wouldn't. They were all three neutral ones whose filled level lay within 0.3 eV of the conduction edge, three of 13 from there to 0.7, and seven of nine at +1 within 0.6, but none of 13 deeper forms. With electrons kept at the defect, 39 levels moved by 0.05 eV (root mean square; 4% of that gap), and 81 formation energies by 0.06, but 20 others, in which more than five atoms move over 0.5 Å, by 0.18 (15%). Those tests were made before the hydroxyl was searched at −1. With about twice the starts its energy stayed within 0.05 eV at 17 of 24 sites, fell at six, by up to 0.3 eV (about 25% of r²SCAN's gap), and rose at one, by 0.4. A site then also starts from the whole cell's other minima, which lowered about one in eight, by a median of 0.3 eV and up to 1.2. Others may be missed by as much. In cells eight times as large, 20 forms with two electrons trapped beside one H were relaxed again too. Five of the nine whose filled level lay over r²SCAN's conduction edge or within 0.3 eV of it gave them to the band, but none of 11 deeper ones. With their electrons kept, their levels moved by 0.05 eV (root mean square; 3% of r²SCAN's gap). With the hydroxyl, 13 r²SCAN levels differed in VASP by 0.02 eV (2% of the gap), and 11 lay on average 0.57 eV over the RPA's, HSE06's 0.36 over, DD-PBE0's 0.04 under and HISS's 0.06 over (19, 12, 1 and 2% of G₀W₀'s gap). The correction for images puts its whole charge at the H, which by a model of two point charges lowers its level by about 0.02 eV.", "lab_check": "Nothing that this method gives for defects in this film has been checked against measurements. Against six measured amorphous oxides with Sn or Mg, HSE06's gaps were on average 31% too narrow, and HISS's and DD-PBE0's 12 and 15% off (root mean squares). What follows is of the same method in oxides of In, Ga and Zn alone. We found no measured thermodynamic level or formation energy of this defect in an amorphous film, so those and their trends with composition are unchecked. r²SCAN and HSE06 make H a shallow donor in crystalline ZnO, In₂O₃ and β-Ga₂O₃, as H or muonium is observed to be, while DD-PBE0 and HISS put its (+1/−1) level 0.3 eV under β-Ga₂O₃'s conduction edge. In dense amorphous InGaZnO₄ each method makes the lowest H⁺ stabler than the lowest H⁻ up to the conduction edge, in all eight cells, and in HSE06 no neutral atom was stable at any of 58 sites, as measured carriers and muons imply. A hydroxyl beside two trapped electrons, which was searched after that check, is stabler than the cell's lowest H⁺ at the edge in one of them in DD-PBE0 and HISS, and in none in r²SCAN or HSE06. With no bar set, H⁻'s filled level there (at the 50 or so sites where it stood out from the valence band) was on average 27% shallower in HSE06 than a measured state that grows with H but may be OH's, and 3 to 6% deeper in HISS and DD-PBE0. Five of hydrogen's harmonic wavenumbers in crystalline ZnO and In₂O₃ were 5.3% from measured ones in r²SCAN (root mean square, with the stretches' anharmonicity taken out), which just misses our bar of 5%. HSE06's gap of amorphous InGaZnO₄ is 21% under measured ones, and DD-PBE0's and HISS's are 8 to 9% over.", "cell": {"atoms": "In56 W4 O96", "side_Å": 12.72, "film's_density_g/cm³": 7.04}, "site": "cell 2, site 102, an O that was chosen at random, apart from its cell's others", "cell's_gap_eV": {"r²SCAN": 1.27, "HSE06": 2.22, "DD-PBE0": 2.82, "HISS": 3.14, "HSE06, relaxed": 2.28}, "calculated_static_permittivity_in_the_correction": 18.3, "charges": [{"charge": "+1", "starting_structures": "56, of which 14 went to another place or bonding", "hydrogen_is": "a hydroxyl", "hydrogen": [{"nearest_O_Å": 0.973, "next_O_Å": 1.97, "between_those_O_Å": 2.92, "nearest_O's_metals": "In at 2.18 Å (6 O), In at 2.38 Å (7 O), In at 2.40 Å (6 O), In at 2.63 Å (6 O)", "Bader_charge_e": 0.59}], "from_the_chosen_site_Å": 2.51, "film's_change": {"furthest_move": "O by 0.24 Å"}, "atoms_within_3.5_Å_xyz": "H 0.00 0.00 0.00; O 0.05 -0.14 -0.96; O -0.61 0.36 1.83; O -0.28 2.44 -0.04; O 1.49 -1.68 1.05; In -2.03 1.44 0.72; In 1.65 -1.57 -1.37; In 1.22 1.87 -1.48; O -2.64 0.08 -0.73; In -1.81 -1.99 -0.88; O 2.48 1.59 0.31; In 2.42 0.02 1.76; In -0.58 -1.82 2.38; In -1.57 0.70 -2.52; O 0.05 -2.88 -1.19; O 2.61 0.27 -2.14", "H's_wavenumbers_cm⁻¹": [3569, 945, 796], "formation_energy_eV": {"r²SCAN": -0.94, "HSE06": -0.83, "DD-PBE0": -0.55, "HISS": -0.5, "HSE06, relaxed": -0.79}, "of_which_the_images'_correction_in_r²SCAN_eV": 0.08, "to_add_for_a_free_energy_eV": {"for its H, against 0.05 bar of H₂": {"100 °C": 0.45}}}, {"charge": "0", "searched_without": "any start from the hydroxyl beside trapped electrons, which with one electron may be a form too, and the lowest", "starting_structures": "2, of which 1 trapped their charge elsewhere in the film and 1 gave electrons to the conduction band", "no_form": "r²SCAN found none here, and the hybrids weren't tried."}, {"charge": "−1", "searched_as": "H⁻ on metal", "starting_structures": "45, of which 8 went to another place or bonding and 16 gave electrons to the conduction band", "hydrogen_is": "H on metal", "hydrogen": [{"nearest_O_Å": 2.537, "its_metals": "In at 1.77 Å (5 O), In at 1.99 Å (4 O)", "Bader_charge_e": -0.43}], "from_the_chosen_site_Å": 3.14, "film's_change": {"furthest_move": "O by 1.58 Å", "move_over_0.5_Å": "6 O and 1 In", "bonds_broken": "6 In–O", "bonds_made": "2 In–O and 1 W–O"}, "atoms_within_3.5_Å_xyz": "H 0.00 0.00 0.00; In -1.26 -0.79 0.96; In 1.40 1.41 -0.15; O 0.75 -2.10 1.21; O 2.09 -0.10 -1.44; O -0.29 2.32 -1.06; O -1.71 0.07 -2.05; In 0.20 -0.75 -2.59; O 1.61 1.25 1.90; O -2.26 1.25 1.24; O -1.84 -2.20 -0.66; O 0.97 -2.47 -1.58; In 2.54 -1.79 -0.14; O -1.07 -0.80 3.08", "H's_wavenumbers_cm⁻¹": [1741, 734, 681], "highest_filled_Kohn–Sham_level_with_over_8%_on_H,_where_near_or_over_the_valence_edge_eV": {"HSE06": -2.07, "DD-PBE0": -2.67, "HISS": -2.9, "HSE06, relaxed": -2.07}, "formation_energy_eV": {"r²SCAN": 1.05, "HSE06": 1.02, "DD-PBE0": 0.74, "HISS": 0.73, "HSE06, relaxed": 1.01}, "of_which_the_images'_correction_in_r²SCAN_eV": 0.1}, {"charge": "−1", "searched_as": "a hydroxyl beside two trapped electrons", "starting_structures": "86, of which 62 gave electrons to the conduction band, 12 went to another place or bonding and 4 trapped their charge elsewhere in the film", "hydrogen_is": "a hydroxyl", "hydrogen": [{"nearest_O_Å": 0.982, "next_O_Å": 1.66, "between_those_O_Å": 2.62, "nearest_O's_metals": "In at 2.08 Å (6 O), In at 2.12 Å (6 O)", "Bader_charge_e": 0.58}], "trapped_electrons": {"of_the_highest_filled_level": "In with 5 O has 18% (and gains 0.54 e), In with 3 O has 18% (and gains 0.51 e)", "closest_of_those_metals": "In–In at 2.70 Å, against 3.57 in the perfect film"}, "from_the_chosen_site_Å": 2.7, "film's_change": {"furthest_move": "O by 1.34 Å", "move_over_0.5_Å": "2 O and 1 In", "bonds_broken": "3 In–O", "bonds_made": "1 In–O"}, "atoms_within_3.5_Å_xyz": "H 0.00 0.00 0.00; O 0.96 -0.17 -0.14; O -1.53 0.04 0.66; In 0.96 -1.84 1.09; In -0.75 1.89 1.28; In -1.83 -0.85 -1.30; O -0.72 -2.49 -0.41; In 1.66 0.01 -2.13; O 0.70 2.73 -0.02; O -0.11 -1.03 -2.66; O -1.79 1.32 -1.82; O -0.86 -2.09 2.36; O 2.21 -0.75 2.39; O -0.19 1.24 3.23", "H's_wavenumbers_cm⁻¹": [3295, 1015, 976], "trapped_electrons'_Kohn–Sham_level_eV": {"r²SCAN": -0.03, "HSE06": -0.5, "DD-PBE0": -1.08, "HISS": -0.96, "HSE06, relaxed": -0.65}, "formation_energy_eV": {"r²SCAN": 0.91, "HSE06": 0.66, "DD-PBE0": 0.39, "HISS": 0.36, "HSE06, relaxed": 0.64}, "of_which_the_images'_correction_in_r²SCAN_eV": 0.08, "to_add_for_a_free_energy_eV": {"for its H, against 0.05 bar of H₂": {"100 °C": 0.45}}, "relaxed_at_+1,_in_r²SCAN_at_the_lower_cutoff": {"over_the_form_given_at_+1_eV": 0.9, "film's_furthest_atom_from_its_first_place_Å": 1.06}}], "level_(+1/−1)_from_the_conduction_edge_eV": {"r²SCAN": 0.92, "HSE06": 0.74, "DD-PBE0": 0.47, "HISS": 0.43, "HSE06, relaxed": 0.72}, "that_level_with_each_form_at_−1_eV": {"searched as H⁻ on metal": {"r²SCAN": 1.0, "HSE06": 0.93, "DD-PBE0": 0.65, "HISS": 0.61, "HSE06, relaxed": 0.9}, "searched as a hydroxyl beside two trapped electrons": {"r²SCAN": 0.92, "HSE06": 0.74, "DD-PBE0": 0.47, "HISS": 0.43, "HSE06, relaxed": 0.72}}, "stable_charge_at_the_conduction_edge,_before_any_hop": {"r²SCAN": "+1", "HSE06": "+1", "DD-PBE0": "+1", "HISS": "+1", "HSE06, relaxed": "+1"}, "those_methods_agree_on_it": true, "notes": ["In the first form at −1, the film doesn't go back once the defect is undone, but in r²SCAN stays 0.46 eV over where it began.", "In the second form at −1, in r²SCAN, the highest filled level lies over the conduction edge or within 0.3 eV of it, so in a larger cell the band may take its electrons.", "In the second form at −1, the film doesn't go back once the defect is undone, but in r²SCAN stays 0.17 eV over where it began."], "note_on_the_runs": "A run of rough relaxations has up to four, with the time of all and the steps of the longest.", "run_times": ["rough r²SCAN relaxations of a search, in our DFT code, 56 runs (156 to 157 atoms): 83 to 4,262 s each on 4 vCPUs (AMD EPYC, Intel Xeon).", "relaxations with a learned potential, and not DFT, 2 runs (157 atoms): 7 to 10 s each on one shared H100.", "r²SCAN relaxation and single point, in our DFT code, 6 runs (156 to 157 atoms): 262 to 740 s each on 8 vCPUs (AMD EPYC, Intel Xeon).", "single points in HSE06, DD-PBE0, HISS, with the search for lower states, in our DFT code, 4 runs (156 to 157 atoms): 44 to 58 s each on one H100.", "HSE06 relaxation and single point, in our DFT code, 4 runs (156 to 157 atoms): 27 to 39 s each on one H100.", "r²SCAN force constants by finite differences, in our DFT code, 3 runs (157 atoms): 230 to 1,077 s each on 8 vCPUs (AMD EPYC, Intel Xeon).", "the molecule H₂ in each method, in our DFT code (2 atoms): 312 s on 8 vCPUs (Intel Xeon).", "single points in r²SCAN, HSE06, DD-PBE0, HISS, with the search for lower states, in our DFT code (156 atoms): 179 s on one H100.", "single points in HSE06, with the search for lower states, in our DFT code (156 atoms): 39 s on one H100."]}